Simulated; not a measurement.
{"material": "amorphous SiO₂/largely crystalline HfO₂ with an oxide layer of 50% Po and 50% Y, at 3.6×10¹⁴ cations/cm²", "family": "thinner and thicker dipole layers between amorphous silica and largely crystalline hafnia", "design": {"dopant": "Y", "codopant": "Po", "share": 50, "cations": 4}, "added_cations_1e14_per_cm2": {"Po": 1.81, "Y": 1.81}, "method": "Learned potentials made this structure. NEP89 quenched the two films, and PET-MAD relaxed them, and then, with every mass set to 25 u, melted the middle of the stack at 5000 K, held it at 3200 K for 4.5 ps, cooled it to 1400 K in 9 ps and then to 100 K, and relaxed it. r²SCAN at 500 eV (PAW, Γ point, dipole correction) then relaxed it for up to 12 steps, towards 0.12 eV/Å. Atoms tagged 0 stayed where the potentials put them, and those tagged 2 moved as one body. The undoped stacks' and crystalline oxides' values were calculated beforehand in the DFT code, with the same PAW files. A threshold shift is the vacuum step of a blank, which is the same stack with a layer of HfO₂, less this stack's. The blank's layer has as many cations as this one. What HSE06 adds to the blank is taken from a blank with eight. No cell was tested for whether bonds still join the silica to the hafnia.", "check_against_measurements": "At this dose the method failed its check. With La, Al and Y, mean shifts from the blank were 0.165 V off, where predicting no shift gives 0.166, though the three came out in the measured order. From the stack with no layer, which wasn't the check's zero, they were 0.05 V off. The measured values were interpolated or scaled from other doses, and the other elements and quantities are unchecked at this one. No measured shift was compared for Po. Measured with Y alone, in other stacks: −0.14 V for 0.1 nm of its oxide, and −0.22 V for 0.7 nm (Zheng et al., IEEE Transactions on Electron Devices, 2022).", "limits": "There is no silicon channel, gate metal or fixed charge, and the layer was put at the interface by hand. The potentials have no explicit long-range electrostatics. PET-MAD's energies favour large dipoles more than r²SCAN's do, so it probably exaggerates differences between layers. The slab's free faces can set its gap. The melt's height is fixed by an assumed volume for each oxide, which the added thickness mostly repeats.", "note": "This is one small glass. Its step scatters from glass to glass by 0.6 to 1.2 V, depending on the layer, so only the mean of many is a prediction. A state's shares are as the DFT code divides it among the atoms, and another division would give other shares.", "zero_of_the_shifts": "The blank only adds HfO₂ to HfO₂, which should shift nothing, yet its vacuum step lies 0.21 ± 0.05 V from that of the stack with no layer, for an unknown cause. So the zero of these shifts is unsure by about that much, and those from the blank were mostly more negative than the measured ones.", "threshold_shift_of_all_cells_V": {"mean": -0.517, "standard_error": 0.073, "cells": 127, "mean_from_the_stack_with_no_layer": -0.297}, "r2SCAN": {"vacuum_step_hafnia_less_silica_eV": -1.2, "slab_gap_eV": 3.977, "highest_filled_state_shares": {"O": 0.96, "Si": 0.0, "Hf": 0.04, "Po": 0.0, "Y": 0.0}, "lowest_empty_state_shares": {"O": 0.47, "Si": 0.0, "Hf": 0.33, "Po": 0.18, "Y": 0.01}, "threshold_shift_V": -0.191, "largest_force_left_eV_per_angstrom": 0.091, "dopants": {"Po": {"effective_coordination_number": 4.15, "oxygen_bond_angstrom": 2.12, "share_of_its_oxygens_on_Si": 0.25, "share_of_its_oxygens_on_Hf": 0.62}, "Y": {"effective_coordination_number": 5.38, "oxygen_bond_angstrom": 2.271, "share_of_its_oxygens_on_Si": 0.36, "share_of_its_oxygens_on_Hf": 0.73}}, "Si_O_Si_bridges": 41, "oxygens_on_one_Si": 14, "O_O_bonds": 0}, "structure_from_the_learned_potentials": {"cell_angstrom": [10.5, 10.5, 29.0], "elements": "O O O O O O O O O O Si O O Si O Si O Si Si Si O O Si O Si Si O O O O O O O O O Si Si Si Si O O O O Si Si Si Si O O O O O O Si O Si Si Si O Si Si O O O Si O O O O O O O O O Hf O O Hf O O O O Hf Hf O Hf Hf O O O O O O O Hf Hf Hf O O O Hf O O O O Hf O O O O O Hf Hf O O O O Hf O O O Hf Hf O O Hf Hf O O O Hf O Hf O O Hf Hf O Hf O Hf O O O Po Y O Po O O O Y O O O", "tags": "11111101011001100110110011000111111010000000110010101101010001010100000021221212222211112112111112211221111222121222221121212211222221111121221111111111111", "positions_angstrom": [[10.389, 3.468, 16.422], [4.98, 0.387, 15.757], [9.581, 9.974, 11.36], [1.294, 0.509, 10.456], [10.329, 4.872, 11.227], [8.635, 9.987, 17.24], [4.453, 9.65, 7.252], [4.71, 3.82, 12.291], [8.537, 1.467, 6.804], [8.562, 6.604, 11.566], [4.35, 0.056, 14.309], [7.376, 3.233, 5.491], [0.946, 4.693, 7.493], [3.821, 5.232, 12.289], [5.817, 0.154, 11.1], [6.876, 3.673, 9.414], [5.668, 2.308, 7.016], [6.006, 9.361, 12.074], [1.63, 2.057, 10.802], [7.638, 4.477, 6.532], [7.68, 4.532, 10.502], [6.959, 2.119, 9.9], [7.037, 1.801, 6.276], [3.736, 7.984, 9.312], [3.77, 2.596, 12.883], [10.408, 10.287, 10.027], [4.227, 7.091, 6.905], [0.634, 2.072, 7.084], [2.06, 8.692, 7.386], [8.929, 6.623, 14.328], [3.928, 5.886, 13.735], [0.424, 7.69, 15.656], [7.486, 9.426, 12.749], [0.701, 2.688, 11.983], [0.438, 4.739, 13.848], [10.15, 5.696, 7.516], [8.14, 6.034, 13.019], [1.544, 3.213, 7.822], [5.978, 0.838, 9.663], [6.539, 0.26, 5.899], [0.088, 8.867, 9.218], [5.784, 6.479, 8.881], [7.687, 3.846, 8.03], [4.573, 2.698, 8.142], [5.257, 7.772, 16.525], [4.928, 7.181, 10.09], [0.469, 8.68, 7.636], [9.09, 5.178, 6.391], [4.303, 6.057, 11.014], [5.279, 3.87, 9.056], [4.994, 9.397, 13.33], [10.352, 9.984, 6.86], [3.061, 2.004, 11.558], [8.816, 10.395, 12.726], [9.738, 0.863, 8.991], [0.806, 4.279, 12.363], [5.798, 6.813, 7.274], [9.048, 5.453, 10.509], [4.536, 1.378, 9.098], [9.944, 0.983, 7.39], [3.575, 8.362, 7.722], [5.816, 8.119, 11.057], [6.461, 5.6, 6.445], [5.616, 2.53, 19.084], [6.073, 9.755, 7.116], [3.085, 3.195, 14.222], [9.519, 5.755, 9.01], [6.605, 8.215, 6.964], [3.15, 3.108, 7.481], [6.627, 10.364, 8.531], [1.504, 2.949, 9.41], [10.481, 7.232, 7.119], [4.598, 1.317, 21.692], [6.616, 6.282, 13.438], [1.096, 8.039, 23.081], [1.093, 9.292, 21.498], [2.291, 4.795, 11.951], [6.344, 5.454, 21.981], [6.713, 7.884, 15.766], [1.098, 6.567, 21.694], [6.344, 4.079, 23.451], [8.092, 9.294, 21.498], [9.845, 5.456, 21.981], [4.597, 2.787, 23.083], [0.197, 8.368, 18.808], [1.248, 6.768, 19.368], [7.506, 2.946, 19.636], [4.111, 3.685, 17.191], [8.095, 6.57, 21.691], [5.214, 6.106, 16.497], [2.099, 5.54, 15.919], [1.098, 4.041, 21.501], [6.888, 4.858, 19.426], [7.87, 7.608, 18.855], [0.154, 5.545, 15.642], [1.078, 10.13, 19.016], [3.949, 3.775, 19.174], [2.847, 1.639, 23.509], [2.845, 4.08, 23.46], [9.556, 10.067, 14.126], [8.544, 5.792, 18.677], [9.841, 1.641, 23.508], [2.847, 6.891, 23.509], [2.309, 2.825, 19.119], [8.536, 5.667, 16.648], [6.904, 5.781, 15.366], [0.262, 1.423, 18.038], [6.345, 9.331, 23.457], [8.096, 1.322, 21.683], [4.596, 6.569, 21.69], [5.322, 8.529, 17.932], [9.843, 0.204, 21.982], [2.1, 8.87, 15.637], [6.344, 6.888, 23.508], [9.845, 6.89, 23.507], [4.601, 9.294, 21.496], [4.592, 4.042, 21.5], [2.845, 0.205, 21.981], [2.927, 0.179, 19.823], [2.818, 8.098, 19.345], [1.094, 1.317, 21.698], [4.343, 9.308, 19.45], [4.597, 8.038, 23.081], [9.713, 0.075, 19.912], [2.846, 9.332, 23.45], [8.095, 2.788, 23.077], [3.748, 4.735, 15.388], [6.37, 10.3, 19.809], [8.095, 4.046, 21.495], [6.35, 1.638, 23.506], [8.094, 8.039, 23.082], [9.844, 4.082, 23.453], [6.348, 0.202, 21.981], [2.869, 5.422, 19.823], [2.749, 10.253, 14.37], [0.592, 3.455, 18.336], [8.14, 9.488, 19.201], [5.941, 3.981, 15.17], [1.095, 2.79, 23.086], [4.755, 1.418, 13.421], [2.846, 5.452, 21.986], [9.84, 9.332, 23.454], [9.947, 6.054, 20.05], [7.514, 1.947, 15.163], [7.055, 2.76, 13.358], [5.751, 2.169, 16.691], [8.321, 4.395, 13.406], [9.345, 1.469, 16.441], [3.875, 8.135, 15.795], [8.47, 1.474, 12.575], [9.294, 3.702, 19.132], [8.853, 8.564, 15.475], [0.516, 5.521, 17.901], [7.827, 2.042, 17.763], [1.877, 9.91, 17.208]]}, "structure_after_r2SCAN": {"cell_angstrom": [10.5, 10.5, 29.0], "elements": "O O O O O O O O O O Si O O Si O Si O Si Si Si O O Si O Si Si O O O O O O O O O Si Si Si Si O O O O Si Si Si Si O O O O O O Si O Si Si Si O Si Si O O O Si O O O O O O O O O Hf O O Hf O O O O Hf Hf O Hf Hf O O O O O O O Hf Hf Hf O O O Hf O O O O Hf O O O O O Hf Hf O O O O Hf O O O Hf Hf O O Hf Hf O O O Hf O Hf O O Hf Hf O Hf O Hf O O O Po Y O Po O O O Y O O O", "tags": "11111101011001100110110011000111111010000000110010101101010001010100000021221212222211112112111112211221111222121222221121212211222221111121221111111111111", "positions_angstrom": [[10.154, 3.429, 16.222], [4.76, 0.269, 15.675], [9.557, 9.955, 11.343], [1.298, 0.465, 10.425], [10.264, 4.641, 11.099], [8.329, 9.99, 17.009], [4.453, 9.65, 7.252], [4.623, 3.805, 12.254], [8.537, 1.467, 6.804], [8.648, 6.549, 11.56], [4.204, 0.015, 14.188], [7.376, 3.233, 5.491], [0.946, 4.693, 7.493], [3.737, 5.216, 12.224], [5.859, 0.155, 11.106], [6.876, 3.673, 9.414], [5.668, 2.308, 7.016], [6.0, 9.339, 12.052], [1.631, 2.012, 10.763], [7.638, 4.477, 6.532], [7.623, 4.568, 10.498], [6.957, 2.123, 9.909], [7.037, 1.801, 6.276], [3.736, 7.984, 9.312], [3.687, 2.566, 12.813], [10.395, 10.275, 10.017], [4.227, 7.091, 6.905], [0.634, 2.072, 7.084], [2.06, 8.692, 7.386], [8.662, 6.583, 14.248], [3.757, 5.867, 13.678], [0.158, 7.65, 15.464], [7.465, 9.399, 12.791], [0.736, 2.593, 11.995], [0.337, 4.791, 13.693], [10.15, 5.696, 7.516], [8.03, 5.909, 12.913], [1.544, 3.213, 7.822], [5.978, 0.838, 9.663], [6.539, 0.26, 5.899], [0.088, 8.867, 9.218], [5.784, 6.479, 8.881], [7.687, 3.846, 8.03], [4.573, 2.698, 8.142], [4.902, 7.74, 16.293], [4.923, 7.176, 10.08], [0.469, 8.68, 7.636], [9.09, 5.178, 6.391], [4.266, 6.069, 10.994], [5.279, 3.87, 9.056], [4.923, 9.375, 13.246], [10.352, 9.984, 6.86], [3.087, 1.949, 11.454], [8.793, 10.401, 12.697], [9.738, 0.863, 8.991], [0.768, 4.21, 12.278], [5.798, 6.813, 7.274], [9.043, 5.402, 10.479], [4.536, 1.378, 9.098], [9.944, 0.983, 7.39], [3.575, 8.362, 7.722], [5.846, 8.11, 11.021], [6.461, 5.6, 6.445], [5.336, 2.454, 18.91], [6.073, 9.755, 7.116], [2.887, 3.143, 14.085], [9.519, 5.755, 9.01], [6.605, 8.215, 6.964], [3.15, 3.108, 7.481], [6.627, 10.364, 8.531], [1.504, 2.949, 9.41], [10.481, 7.232, 7.119], [4.255, 1.248, 21.447], [6.461, 6.087, 13.171], [0.752, 7.969, 22.837], [0.75, 9.223, 21.254], [2.224, 4.77, 11.818], [6.001, 5.384, 21.737], [6.353, 7.848, 15.507], [0.755, 6.497, 21.449], [6.001, 4.01, 23.207], [7.749, 9.225, 21.254], [9.502, 5.386, 21.737], [4.254, 2.717, 22.839], [-0.124, 8.367, 18.553], [0.899, 6.768, 19.154], [7.229, 2.904, 19.419], [3.909, 3.618, 17.01], [7.752, 6.5, 21.447], [4.874, 6.077, 16.295], [1.805, 5.398, 15.914], [0.755, 3.972, 21.257], [6.598, 4.803, 19.17], [7.616, 7.562, 18.472], [-0.135, 5.513, 15.492], [0.747, 10.132, 18.77], [3.677, 3.714, 18.984], [2.504, 1.57, 23.264], [2.502, 4.011, 23.215], [9.543, 10.075, 14.1], [8.265, 5.725, 18.42], [9.497, 1.571, 23.264], [2.504, 6.821, 23.265], [2.061, 2.756, 18.863], [8.18, 5.484, 16.411], [6.585, 5.748, 15.167], [-0.04, 1.431, 17.89], [6.002, 9.261, 23.212], [7.753, 1.253, 21.438], [4.252, 6.5, 21.445], [5.01, 8.443, 17.72], [9.5, 0.135, 21.738], [1.753, 8.939, 15.348], [6.001, 6.819, 23.264], [9.502, 6.821, 23.263], [4.258, 9.224, 21.252], [4.249, 3.972, 21.256], [2.502, 0.135, 21.737], [2.596, 0.133, 19.577], [2.494, 8.056, 19.116], [0.751, 1.248, 21.454], [4.016, 9.265, 19.205], [4.254, 7.969, 22.837], [9.363, 0.025, 19.669], [2.502, 9.262, 23.206], [7.752, 2.719, 22.833], [3.459, 4.692, 15.299], [6.043, 10.215, 19.566], [7.752, 3.977, 21.251], [6.007, 1.568, 23.262], [7.751, 7.97, 22.838], [9.501, 4.013, 23.208], [6.004, 0.132, 21.736], [2.497, 5.349, 19.569], [2.604, 10.267, 14.101], [0.334, 3.449, 18.134], [7.813, 9.424, 18.954], [5.731, 3.914, 15.001], [0.752, 2.721, 22.841], [4.691, 1.422, 13.4], [2.503, 5.383, 21.742], [9.497, 9.262, 23.209], [9.593, 6.08, 19.842], [7.282, 1.833, 14.978], [6.945, 2.728, 13.207], [5.522, 2.119, 16.501], [8.273, 4.29, 13.291], [9.09, 1.444, 16.279], [3.485, 8.121, 15.623], [8.405, 1.455, 12.52], [9.042, 3.656, 18.956], [8.554, 8.554, 15.3], [0.054, 5.538, 17.703], [7.56, 2.041, 17.559], [1.471, 9.959, 16.914]]}, "run_times": ["melt and quench of 2 cells with the learned potential PET-MAD, 64 runs (155 atoms): 2,011 to 4,575 s each on 4 vCPUs (AMD EPYC, Intel Xeon).", "r²SCAN relaxation, 128 runs (155 atoms): 317 to 1,698 s each on 16 vCPUs (AMD EPYC, Intel Xeon).", "HSE06 single point, 4 runs (155 atoms): 602 to 861 s each on 16 vCPUs (AMD EPYC)."]}